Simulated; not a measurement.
{"formula": "GeSi3", "space_group": "P-4m2", "property": "relaxed structure and formation energy", "method": {"name": "r²SCAN", "program": "dft", "known_error": "On alloys and other crystals with few anions or none in our tests, it missed measured formation enthalpies by 0.05 eV per atom and volumes by 1.5% on average. Its competing phases and elements may have used one too. Put on one zero, their energies agreed within 0.13 meV per atom in nine of ten, but about one magnetic run in fifty ended in another state."}, "notes": ["A learned potential took the relaxation's first steps, and DFT finished it. No distortion of lower symmetry was looked for, except any that an order of spins or orbitals brings, so the crystal may be unstable against one.", "The hull is built from a list of measured and predicted phases of these elements, in the same method. Most of those were relaxed by a learned potential and then loosely by DFT, which in a few left the potential's cell as it was.", "A label such as Si1 counts that element's sites, in the structure's order.", "The formation energy is relative to diamond Ge and diamond Si.", "Our list of phases has no other structure of this formula, so none was compared."], "caution": "Some of these results are doubtful; see the notes after them.", "values": {"formation_energy_eV_per_atom": 0.008, "energy_above_hull_meV_per_atom": 8, "cohesive_energy_eV_per_atom": 4.46, "band_gap_eV": 0.55, "gap_is_direct": false, "least_direct_gap_eV": 0.85, "density_g_per_cm3": 3.14, "volume_Å3_per_atom": 20.72, "magnetic_order": "none", "dimensions_of_bonding": 3, "is_polar": false, "nearest_neighbours_Å": {"Si–Si": 2.36, "Ge–Si": 2.39}, "neighbours": {"Ge": "4 Si at 2.39 Å [tetrahedron]", "Si1": "4 Si at 2.36 Å [tetrahedron]", "Si2": "2 Si at 2.36 Å and 2 Ge at 2.39 Å"}, "shortest_distances_of_other_pairs_Å": {"Ge–Ge": 3.88}, "lowest_mixture_of_other_formulas": [{"formula": "Si", "share_of_atoms": 0.75}, {"formula": "Ge", "share_of_atoms": 0.25}], "energy_above_that_mixture_meV_per_atom": 8}, "structure": {"cell": {"a": 3.885, "c": 5.493}, "sites": [["Ge", "1a", 0, 0, 0], ["Si", "1c", 0.5, 0.5, 0.5], ["Si", "2g", 0, 0.5, 0.2549]], "relaxed_in": "r²SCAN", "before_relaxation": {"source": "an ordered model of a disordered alloy, made by putting other elements into a structure from the Materials Project or the Crystallography Open Database and relaxing it with the learned potential PET-OMat", "space_group": "P-4m2", "cell": {"a": 3.91, "c": 5.529}, "sites": [["Ge", "1a", 0, 0, 0], ["Si", "1c", 0.5, 0.5, 0.5], ["Si", "2g", 0, 0.5, 0.2556]]}}, "notes_on_the_results": {"notes": ["With a gap as narrow as this crystal's, r²SCAN can put the wrong valley lowest, as it does in Ge.", "No moments survive from a start with parallel spins.", "The band gap is indirect, from Γ to M. The least direct gap lies at Γ.", "At its size, the gap in r²SCAN is typically 20 to 40% too narrow, by our tests, and can be under half the real one."]}, "run_times": {"relaxation_and_ground_state": ["The learned potential PET-MAD, first guess at the structure, which DFT may not use (4 atoms): 10 s on 4 vCPUs (Intel Xeon).", "r²SCAN single point, 2 runs (4 atoms): 4 s (108 k-points, spin-polarised) and 6 s (490 k-points) on 4 vCPUs (Intel Xeon 6975P-C).", "r²SCAN relaxation (4 atoms, 216 k-points, 5 steps): 4 s on 4 vCPUs (AMD EPYC 9R45).", "r²SCAN single point with band energies, 4 runs (4 atoms, 256 k-points): from 3 s (bands at 13 k-points) to 8 s (bands at 158 k-points) on 4 vCPUs (AMD EPYC), summing to 18 s.", "Together these used 2.8 vCPU-minutes."]}}